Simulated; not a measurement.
{"formula": "AgGaSnTe4", "space_group": "I-4", "property": "electric field gradients and quadrupole couplings", "method": {"name": "r²SCAN+rVV10", "program": "dft", "known_error": "In our tests on 74 crystals, 83 quadrupole couplings of various elements lay typically 10% from the measured ones, and within 25% four times in five, though small ones can be far off."}, "notes": ["The gradients are for atoms at rest. Vzz is the tensor's principal value of largest size. A coupling is the size of eQVzz/h, for the isotope's tabulated quadrupole moment Q (Stone, IAEA, INDC(NDS)-0833, 2021).", "Spin–orbit coupling is left out, which can move the gradients at and beside Sn and Te. In our tests it moved some heavy elements' by next to nothing, and Bi's in Bi₂Se₃ by over half.", "The remaining notes are on the crystal's structure and ground state.", "r²SCAN+rVV10 puts Cu's and Ag's filled d levels too high, so such a compound's gap is typically 0.6 to 1.1 eV too narrow, and can close.", "With spin–orbit coupling a gap in r²SCAN+rVV10 is usually too narrow, so it needn't be nearer the real one than the gap without."], "caution": "Some of these results are doubtful; see the notes after them.", "values": {"sites": {"Ag": {"Vzz_1e21_V_per_m2": 0.25, "asymmetry": 0.0}, "Ga": {"Vzz_1e21_V_per_m2": 1.62, "asymmetry": 0.0, "Vzz_axis": "along c", "isotope": "69Ga", "quadrupole_coupling_size_MHz": 6.71, "highest_NQR_line_MHz": 3.36}, "Sn": {"Vzz_1e21_V_per_m2": -1.13, "asymmetry": 0.0}, "Te": {"Vzz_1e21_V_per_m2": -40.1, "asymmetry": 0.84}}}, "structure": {"cell": {"a": 6.221, "c": 11.883}, "sites": [["Ag", "2a", 0, 0, 0], ["Ga", "2c", 0, 0.5, 0.25], ["Sn", "2b", 0, 0, 0.5], ["Te", "8g", 0.2374, 0.2626, 0.6422]], "relaxed_in": "r²SCAN+rVV10", "starting_structure": "a guess, made by putting other elements into another crystal's structure, and relaxing or resizing it with learned potentials"}, "ground_state": {"method": "r²SCAN+rVV10", "program": "dft", "energy_above_hull_meV_per_atom": 11, "magnetic_order": "none"}, "notes_on_the_results": {"notes": ["By Löwdin's projections, Ga's p orbital along the axis of Vzz holds 0.63 electrons, and the two across it 0.64 each on average. These counts move charge from anions to cations, so they compare only between sites with like neighbours, and to about 0.03 electron. In our tests an imbalance of under 0.2 electron followed the gradient poorly.", "Where the asymmetry is near 1, Vzz's sign and axis say little."]}, "run_times": {"this_property": ["r²SCAN+rVV10 single point with electric field gradients (7 atoms, 200 k-points): 37 s on 4 vCPUs (AMD EPYC).", "r²SCAN+rVV10 single point (7 atoms, 200 k-points): 36 s on 4 vCPUs (AMD EPYC).", "Together these used 4.9 vCPU-minutes."]}}